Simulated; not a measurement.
{"formula": "UFe2Ge2", "space_group": "I4/mmm", "property": "plasma frequency and Fermi velocity", "method": {"name": "r²SCAN", "program": "The DFT code and BoltzTraP2 26.3.1", "known_error": "In our tests on 28 metals, its plasma frequencies missed the measured ones by 13% in the median and were mostly too high, most of all in the magnets Fe and FeSn, at 1.7 and 2.6 times the measured."}, "notes": ["BoltzTraP2 interpolated the bands from 264 irreducible k-points. The sums over the Fermi surface are at 300 K, without spin–orbit coupling. The plasma frequency is Drude's, unscreened. All electrons are taken to have one mean free path λ, which isn't calculated. Correlations that make electrons heavier are left out.", "In reality an actinide's 5f bands are much changed by spin–orbit coupling and by correlation, which are left out, so these figures are only a rough guide wherever those bands reach the Fermi level.", "These are the figures of the magnetic order that is given, and can change much with that order.", "The remaining notes are on the crystal's structure and ground state.", "A partly filled 5f shell has several states in r²SCAN, and a calculation can end in one that is up to 0.1 eV per atom above the lowest, with another gap and another ranking of the magnetic orders. In our tests, r²SCAN's volumes for metals with moments on uranium ran from 4% too small to 7% too large.", "DFT can miss strong correlation in the 5f bands of uranium, so the real states at the Fermi level may be quite different.", "r²SCAN can give a metal moments that are too large, or that the real one lacks, and can choose the wrong order."], "caution": "The crystal's structure or ground state is in some doubt; see the notes after the results.", "structure": {"cell": {"a": 4.041, "c": 10.395}, "sites": [["U", "2a", 0, 0, 0], ["Fe", "4d", 0, 0.5, 0.25], ["Ge", "4e", 0, 0, 0.3816]], "relaxed_in": "r²SCAN", "starting_structure": "a calculated one from the Materials Project"}, "values": {"plasma_frequency_eV": 3.76, "rms_fermi_velocity_1e5_m_per_s": 4.01, "resistivity_times_mean_free_path_1e-16_ohm_m2": 16.2, "lowest_plasma_frequency_eV": 3.54, "highest_plasma_frequency_eV": 4.15, "resistivity_times_mean_free_path_along_best_axis_1e-16_ohm_m2": 13.4, "resistivity_times_mean_free_path_along_worst_axis_1e-16_ohm_m2": 18.1, "spin_polarisation_of_current_percent": 51}, "ground_state": {"method": "r²SCAN", "program": "dft", "energy_above_hull_meV_per_atom": 0, "magnetic_order": "ferrimagnetic"}, "notes_on_the_results": {"notes": ["The plasma frequency is 3.54 eV in the ab plane and 4.15 along c, with a root mean square of 3.76.", "The resistivity times λ is 18.1 × 10⁻¹⁶ Ω m² in the ab plane and 13.4 along c, with a harmonic mean of 16.2.", "The mean plasma frequency is 3.26 eV for the majority spin and 1.87 eV for the minority spin, which add in squares. In these sums the two spins have 0.16 and 0.41 states per eV and atom, with root-mean-square velocities of 6.53 and 2.35 × 10⁵ m/s. With one relaxation time, the current's spin polarisation is 51%, in favour of the majority spin.", "The remaining notes are on the crystal's structure and ground state.", "Learned potentials relaxed some other structures of this formula and put them higher, and DFT didn't calculate them, so one may still be lower.", "The ground state's moments on uranium are the spins alone, without the orbital moments that spin–orbit coupling brings. The real moments on uranium, and their order, may be quite different, and in many such metals they vanish."]}, "run_times": {"this_property": ["r²SCAN single point with band energies (5 atoms, 1,125 k-points, bands at 89 k-points, spin-polarised): 46 s on 4 vCPUs (AMD EPYC).", "r²SCAN single point with band energies, 2 runs (5 atoms, 1,125 k-points, spin-polarised): 18 s (bands at 320 k-points) and 28 s (bands at 264 k-points) on 16 vCPUs (AMD EPYC).", "BoltzTraP2, band interpolation and Boltzmann transport, 2 runs (5 atoms, 9 bands): 11 s (89 irreducible k-points) and 11 s (264 irreducible k-points) on 4 vCPUs (AMD EPYC).", "Together these used 17 vCPU-minutes."]}}